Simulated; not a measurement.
{"formula": "Cd3O2(SO4)", "space_group": "P-1", "property": "relaxed structure and formation energy", "method": {"name": "r²SCAN", "program": "dft", "known_error": "On oxides and halides in our tests, it missed measured formation enthalpies by 0.07 eV per atom and volumes by 1% on average. Its competing phases and elements may have used any of our builds. Put on one zero, their energies agreed within 0.13 meV per atom in nine of ten, but about one magnetic run in fifty ended in another state."}, "notes": ["The hull is built from a list of measured and predicted phases of these elements, in the same method. Most of those were relaxed by a learned potential and then loosely by DFT, which in a few left the potential's cell as it was.", "A label such as Cd1 counts that element's sites, in the structure's order.", "The formation energy is relative to hcp Cd, orthorhombic S₈ and O₂ molecules.", "Our list of phases has no other structure of this formula, so none was compared.", "The gap of an oxide of Zn, Cd, In or tetravalent Sn in r²SCAN is often half the real one."], "caution": "Some of these results are doubtful; see the notes after them.", "values": {"formation_energy_eV_per_atom": -1.424, "energy_above_hull_meV_per_atom": 0, "cohesive_energy_eV_per_atom": 3.75, "band_gap_eV": 2.07, "gap_is_direct": false, "least_direct_gap_eV": 2.2, "density_g_per_cm3": 5.5, "volume_Å3_per_atom": 14.04, "magnetic_order": "none", "dimensions_of_bonding": 3, "is_polar": false, "nearest_neighbours_Å": {"S–O": 1.48, "Cd–O": 2.13}, "neighbours": {"Cd1": "5 O at 2.13 to 2.42 Å", "Cd2": "7 O (6 at 2.14 to 2.57 and 1 at 2.98 Å)", "Cd3": "6 O at 2.13 to 2.85 Å [1 more O at 3.01 Å]", "S": "4 O (2 at 1.48 and 2 at 1.49 Å)", "O1": "1 S at 1.48 Å and 2 Cd at 2.37 and 2.85 Å", "O2": "1 S at 1.49 Å and 3 Cd (1 at 2.41, 1 at 2.42 and 1 at 2.98 Å)", "O3 and O4": "4 Cd at 2.13 to 2.27 Å", "O5": "1 S at 1.48 Å and 2 Cd at 2.46 and 2.50 Å", "O6": "1 S at 1.49 Å and 3 Cd (1 at 2.38, 1 at 2.57 and 1 at 2.68 Å)"}, "shortest_distances_of_other_pairs_Å": {"Cd–Cd": 3.24}, "lowest_mixture_of_other_formulas": [{"formula": "CdSO4", "space_group": "Pmn2_1", "share_of_atoms": 0.6, "formation_energy_eV_per_atom": -1.533, "structure_is_from": "the Materials Project"}, {"formula": "CdO", "space_group": "Fm-3m", "share_of_atoms": 0.4, "formation_energy_eV_per_atom": -1.257, "structure_is_from": "the Materials Project"}], "energy_above_that_mixture_meV_per_atom": -2}, "structure": {"cell": {"a": 6.984, "b": 6.954, "c": 6.889, "alpha": 61.36, "beta": 90.02, "gamma": 75.17}, "sites": [["Cd", "2i", 0.1542, 0.0429, 0.1408], ["Cd", "2i", 0.2714, 0.5002, 0.1608], ["Cd", "2i", 0.3184, 0.9915, 0.6563], ["S", "2i", 0.2147, 0.5336, 0.6615], ["O", "2i", 0.0963, 0.7672, 0.4915], ["O", "2i", 0.0836, 0.4257, 0.8245], ["O", "2i", 0.1807, 0.865, 0.9506], ["O", "2i", 0.343, 0.136, 0.3023], ["O", "2i", 0.2993, 0.393, 0.5578], ["O", "2i", 0.3795, 0.5479, 0.7869]], "relaxed_in": "r²SCAN", "before_relaxation": {"source": "a calculated one from the Open Quantum Materials Database", "space_group": "P-1", "cell": {"a": 6.841, "b": 7.017, "c": 7.064, "alpha": 60.73, "beta": 89.23, "gamma": 72.08}, "sites": [["Cd", "2i", 0.1743, 0.019, 0.1503], ["Cd", "2i", 0.2621, 0.4993, 0.1519], ["Cd", "2i", 0.3122, 0.9999, 0.6562], ["S", "2i", 0.2351, 0.5141, 0.6677], ["O", "2i", 0.098, 0.7334, 0.4742], ["O", "2i", 0.1028, 0.4087, 0.829], ["O", "2i", 0.1794, 0.8658, 0.9491], ["O", "2i", 0.3323, 0.1344, 0.308], ["O", "2i", 0.3603, 0.3493, 0.6013], ["O", "2i", 0.3775, 0.5675, 0.7794]]}}, "notes_on_the_results": {"notes": ["DFT reaches this structure both by itself and after a learned potential has taken the relaxation's first steps. No distortion of lower symmetry was looked for, except any that an order of spins or orbitals brings, so the crystal may be unstable against one.", "The crystal's relaxation moved far from the starting structure.", "Through its 5 O, Cd1 shares edges with 4 Cd, and corners with 4 Cd (Cd–O–Cd 111 to 122°) and 2 S. Through its 7 O, Cd2 shares edges with 7 Cd and 1 S, and corners with 1 Cd and 3 S. Through its 6 O, Cd3 shares edges with 5 Cd, and corners with 3 Cd (Cd–O–Cd 111 to 122°) and 3 S. Through its 4 O, S shares an edge with 1 Cd, and corners with 8 Cd.", "No moments survive from a start with parallel spins.", "The band gap is indirect, from the zone-boundary point k = (0, 0.5, 0.5) to Γ. The least direct gap lies at Γ. Here k is in the reciprocal axes of the conventional cell."]}, "run_times": {"relaxation_and_ground_state": ["The learned potential PET-MAD, first guess at the structure, which DFT may not use (20 atoms): 19 s on 4 vCPUs (AMD EPYC).", "r²SCAN single point, 3 runs (20 atoms): from 36 s (48 k-points, spin-polarised) to 1.7 min (180 k-points) on 4 vCPUs (Intel Xeon), summing to 3.3 min.", "r²SCAN relaxation, 2 runs (20 atoms): 30 s (48 k-points, 5 steps) and 75 s (3×3×3 k-mesh, 6 steps) on 4 vCPUs.", "r²SCAN single point with band energies, 3 runs (20 atoms, 48 k-points): from 16 s (bands at 29 k-points) to 82 s (bands at 124 k-points) on 4 vCPUs (Intel Xeon), summing to 2.2 min.", "Together these used 30 vCPU-minutes."]}}